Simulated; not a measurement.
{"material": "amorphous Fe₈₂B₁₄Si₄", "nominal_atomic_percent": {"B": 14.0, "Fe": 82.0, "Si": 4.0}, "how_its_cells_were_made": "The learned potential PET-OMat-S 1.0 cooled 4 melts of about 100 atoms (starting temperature 2400 to 2700 K) at 66 to 74 K/ps, with its pressure corrected to DFT's, to 45% of their starting temperature, and then to 300 K in a few ps. VASP, in r²SCAN at one k-point, with collinear spin from a ferromagnetic start, then relaxed each glass's atoms and volume at 0 K. So fast a quench leaves more disorder than a real glass has, and the composition may really crystallise or unmix.", "cell": "Number 1 of 4. One cell's values scatter about the glass's.", "atoms_in_the_cell": {"B": 14, "Fe": 82, "Si": 4}, "structure": {"method": "A learned potential's quench, relaxed in r²SCAN by VASP.", "cubic_cell_side_angstrom": 10.324, "positions_angstrom": {"B": [[7.88, 1.87, 0.33], [0.64, 9.43, 4.02], [4.83, 7.24, 7.35], [1.85, 6.46, 5.32], [3.59, 7.98, 1.56], [3.83, 4.17, 2.1], [1.75, 9.03, 7.1], [2.51, 2.53, 0.41], [4.97, 3.53, 8.97], [7.34, 0.91, 3.45], [0.96, 9.28, 0.33], [0.01, 9.41, 7.52], [9.55, 6.96, 9.3], [4.67, 0.79, 5.53]], "Fe": [[5.22, 1.83, 3.83], [2.15, 6.9, 0.64], [9.8, 0.92, 0.15], [7.52, 8.02, 10.14], [6.47, 6.06, 1.3], [7.8, 0.25, 9.02], [8.87, 9.79, 4.04], [4.24, 6.15, 2.23], [7.54, 8.17, 5.09], [8.56, 5.72, 0.37], [3.35, 0.12, 4.02], [0.94, 2.49, 9.55], [6.71, 4.0, 10.24], [9.99, 9.59, 1.97], [3.8, 9.0, 8.13], [4.17, 6.44, 5.27], [0.39, 5.18, 9.77], [1.22, 7.85, 8.86], [2.74, 7.18, 7.0], [0.53, 2.9, 1.5], [6.62, 4.03, 7.73], [5.0, 8.8, 5.75], [8.61, 5.36, 8.17], [4.13, 8.26, 3.48], [8.0, 7.76, 2.43], [2.09, 6.56, 3.14], [9.84, 1.35, 7.73], [8.33, 3.73, 1.63], [3.99, 4.28, 4.19], [5.85, 4.09, 2.53], [5.63, 8.29, 1.47], [2.94, 3.61, 8.92], [8.08, 5.43, 3.6], [0.5, 6.03, 7.16], [0.26, 5.37, 4.74], [9.7, 3.47, 3.62], [8.76, 3.06, 9.19], [6.03, 4.27, 5.35], [6.52, 6.37, 6.37], [4.47, 5.2, 7.61], [4.62, 2.62, 6.96], [6.46, 1.83, 1.75], [1.91, 8.92, 2.35], [10.19, 7.48, 0.92], [0.61, 2.96, 5.57], [1.75, 4.0, 3.51], [5.56, 0.38, 7.46], [3.05, 9.27, 0.06], [2.92, 2.22, 5.06], [6.21, 1.93, 9.18], [2.22, 4.54, 0.95], [9.58, 9.14, 9.43], [6.17, 9.54, 3.43], [6.68, 0.55, 5.33], [1.43, 0.06, 8.77], [9.03, 1.57, 5.09], [10.17, 7.51, 3.55], [8.95, 1.52, 2.38], [4.37, 0.12, 1.78], [0.12, 8.12, 5.89], [2.49, 4.51, 6.27], [4.48, 7.33, 9.76], [0.85, 1.27, 3.53], [5.52, 9.89, 9.9], [4.51, 2.67, 0.65], [8.65, 3.94, 6.08], [3.14, 0.24, 6.62], [0.02, 5.35, 2.12], [3.62, 1.24, 9.14], [7.49, 1.99, 7.03], [0.8, 0.28, 5.85], [2.28, 8.47, 4.96], [6.37, 8.51, 7.9], [7.57, 10.07, 1.27], [1.83, 0.74, 1.07], [8.68, 7.79, 7.63], [4.46, 5.01, 0.09], [6.45, 6.23, 8.94], [3.05, 2.3, 2.5], [7.42, 2.93, 3.98], [1.98, 2.15, 7.34], [8.48, 9.94, 6.63]], "Si": [[0.26, 3.8, 7.74], [6.04, 6.73, 3.74], [2.55, 5.86, 8.9], [8.81, 6.32, 5.8]]}}, "density": {"method": "The volume that VASP's r²SCAN gave after the learned potential's quench.", "known_error": "Against 31 measured amorphous metals it was 3% high on average, and its root-mean-square error in a change was 9%.", "g_per_cm3": 7.31}}